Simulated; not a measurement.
{"formula": "K2TlPuO6", "space_group": "Fm-3m", "property": "band gap", "method": {"name": "HSE06, without phonons or spin–orbit coupling", "program": "dft", "known_error": "We have no test on such magnets, and in our tests on four magnetic dioxides of actinides HSE06 missed the measured gap by 0.3 eV on average."}, "notes": ["Whether the gap is direct is judged in the zone of the magnetic cell, which is twice as large as the crystal's primitive cell and folds its bands.", "Spin–orbit coupling, which is left out, splits a partly filled f shell, and may change this gap markedly.", "The remaining notes are on the crystal's structure and ground state.", "A partly filled 5f shell has several states in r²SCAN, and a calculation can end in one that is up to 0.1 eV per atom above the lowest, with another gap and another ranking of the magnetic orders.", "r²SCAN puts the filled 5f levels of plutonium too high and the empty ones too low, so the real gap may be much wider than r²SCAN's, as it was by 1.5 to 2 eV in our tests of three dioxides.", "r²SCAN can choose the wrong magnetic order, or give one to a crystal that really has none."], "caution": "The crystal's structure or ground state is in some doubt; see the notes after the results.", "values": {"band_gap_eV": 2.1, "gap_type": "direct", "least_direct_gap_eV": 2.1, "band_gap_with_spin_orbit_eV": null}, "structure": {"cell": {"a": 8.463}, "sites": [["K", "8c", 0.25, 0.25, 0.25], ["Tl", "4a", 0, 0, 0], ["Pu", "4b", 0.5, 0.5, 0.5], ["O", "24e", 0.2643, 0, 0]], "relaxed_in": "r²SCAN", "starting_structure": "a calculated one from the Alexandria database"}, "ground_state": {"method": "r²SCAN", "program": "dft", "energy_above_hull_meV_per_atom": 9, "band_gap_eV": 1.35, "band_gap_with_spin_orbit_eV": 1.12, "magnetic_order": "antiferromagnetic"}, "notes_on_the_results": {"notes": ["HSE06 with spin–orbit coupling isn't set up here for magnets. The change that the coupling makes in r²SCAN would leave a gap of 1.86 eV, but what it does to this partly filled shell there needn't hold in HSE06.", "The remaining notes are on the crystal's structure and ground state.", "The ground state's moments on plutonium are the spins alone, without the orbital moments that spin–orbit coupling brings. The real moments on plutonium, and their order, may be quite different, or they may vanish."]}, "run_times": {"this_property": ["HSE06 single point, 2 runs (20 atoms, 32 k-points, spin-polarised): 86 s to 2.8 min each on 16 vCPUs.", "PBEsol+U single point, 2 runs (20 atoms, 8 k-points, spin-polarised): 12 to 15 s each on 4 vCPUs (Intel Xeon).", "PBEsol+U search for the lowest filling of the orbitals (20 atoms, 8 k-points, spin-polarised, light settings): 8 s on 4 vCPUs (Intel Xeon).", "Together these used 69 vCPU-minutes."]}}